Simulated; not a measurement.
{"formula": "Hf2TiO6", "space_group": "P4_2/mnm", "property": "quasiparticle band gap", "method": {"name": "G₀W₀ from r²SCAN with the DFT code's correction for the incomplete basis, without phonons or spin–orbit coupling, but for the values that name the coupling", "program": "The DFT code, with the basis correction from", "known_error": "In our tests on 28 compounds of Ti, V or Cr, G₀W₀ from r²SCAN with the basis correction and the self-energy's diagonal alone missed 9 measured band gaps by 0.3 eV on average (by 6% in the median) and by 0.9 at worst, and was too wide in 7 and too narrow in 2. It lay from 0.27 eV below to 2.61 eV above the 19 measured optical gaps, which excitons can lower, and differed from them by 32% in the median. Spin–orbit coupling was included in 24 of those tests."}, "notes": ["For the gap with spin–orbit coupling, each band edge is moved as the coupling moves it in r²SCAN.", "Excitons absorb light below this gap: by some tens of meV in a covalent semiconductor, by up to several tenths of an eV in an oxide, and by 1 to 4 eV where molecular ions or separate groups, such as NO₂⁻ or VO₄³⁻, hold them.", "Coordinates of k are in the reciprocal axes of the conventional cell."], "caution": "Some of these results are doubtful; see the notes after them.", "values": {"band_gap_eV": 4.4, "gap_type": "indirect, but nearly direct", "valence_top_at": "Γ", "conduction_bottom_at": "near k = (0.25, 0, 0)", "least_direct_gap_eV": 4.45, "least_direct_gap_at": "Γ", "numerical_error_eV": 0.25, "quasiparticle_weight_at_valence_top": 0.75, "quasiparticle_weight_at_conduction_bottom": 0.74, "gap_between_the_same_states_in_r²SCAN_eV": 3.07, "gap_between_the_same_states_with_bare_exchange_eV": 15.8, "band_gap_with_spin_orbit_eV": 4.4, "least_direct_gap_with_spin_orbit_eV": 4.44}, "structure": {"cell": {"a": 4.756, "c": 9.4}, "sites": [["Hf", "4e", 0, 0, 0.3329], ["Ti", "2a", 0, 0, 0], ["O", "4f", 0.2956, 0.2956, 0], ["O", "8j", 0.3089, 0.3089, 0.3411]], "relaxed_in": "r²SCAN", "starting_structure": "a calculated one from the Alexandria database"}, "ground_state": {"method": "r²SCAN", "program": "dft", "energy_above_hull_meV_per_atom": 50, "band_gap_eV": 3.07, "band_gap_with_spin_orbit_eV": 3.07, "magnetic_order": "none"}, "notes_on_the_results": {"notes": ["Other k-points, in another valley or along a flat band, lie so near an edge in energy that whether the gap is direct is too close to tell. Taken at face value, the conduction band is 0.04 eV higher at R than at a point near k = (0.25, 0, 0).", "In r²SCAN the conduction-band bottom is at Γ, where G₀W₀'s band is too near its own bottom to tell which is lower.", "On 32 k-points, with the screening and the empty bands cut off at 100 eV, G₀W₀'s gap is an unconverged 4.47 eV between the final edge states. Extrapolating the mesh, from 18 and 32 points, changes that by 0.00 eV. The DFT code's own correction for the incomplete basis, taken from two further runs on that finer mesh, one without it and one with it and with the program's own choice of bands and screening cutoff, changes it by −0.07 eV. An edge lies between the mesh's points, where the correction is interpolated. The numerical error is about ±0.25 eV, mostly from the basis. The basis's share of that error isn't measured for this crystal, but is taken as 40% of the correction, and at least 0.25 eV.", "The compact d levels of Ti converge very slowly with the basis in GW, so where they form a band edge, the gap rests on the DFT code's correction for that basis, and may be off by a few tenths of an eV. Its accuracy isn't established for Ti, where the error may be larger.", "Spin–orbit coupling changes r²SCAN's gap by under 0.02 eV.", "As is usual, this G₀W₀ takes only the self-energy's diagonal, and linearises the quasiparticle equation. The weights Z are from the runs without the basis correction.", "The DFT code gives the quasiparticle levels and their correction for the basis, and our own scripts extrapolate them in k-points and interpolate them onto a denser mesh of k-points."]}, "run_times": {"this_property": ["G₀W₀@r²SCAN quasiparticle energies with their ground state (18 atoms, 18 k-points, 583 bands, 100 eV screening cutoff): 35 s on 4 vCPUs (AMD EPYC).", "G₀W₀@r²SCAN quasiparticle energies with their ground state (18 atoms, 32 k-points, 583 bands, 100 eV screening cutoff): 26 s on 16 vCPUs (AMD EPYC).", "r²SCAN single point with band energies (18 atoms, 75 k-points, bands at 7 k-points): 9 s on 4 vCPUs (Intel Xeon 6975P-C).", "G₀W₀@r²SCAN quasiparticle energies without the basis correction, with their ground state (18 atoms, 32 k-points, 583 bands, 100 eV screening cutoff): 3.9 min on 4 vCPUs (Intel Xeon).", "G₀W₀@r²SCAN quasiparticle energies with the basis correction, with their ground state (18 atoms, 32 k-points, 455 bands, 101 eV screening cutoff): 5.0 min on 4 vCPUs (Intel Xeon).", "r²SCAN+SOC single point with band energies (18 atoms, 75 k-points, with a search for the band edges over many further k-points): 16 s on 16 vCPUs (AMD EPYC).", "Together these used 50 vCPU-minutes."]}}